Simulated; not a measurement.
{"formula": "HfTiIrCu", "space_group": "F-43m", "property": "optical response and colour of a metal", "method": {"name": "r²SCAN", "program": "dft", "known_error": "In our tests on 21 metals, its reflectance near 633 nm missed the measured one by 4 percentage points in the median, but by 19 to 28 in copper, TiN and AuAl₂, and in an earlier test by 38 in VN."}, "notes": ["The spectrum is that of independent particles, without local fields or spin–orbit coupling. The free electrons' damping isn't calculated, but taken as 0.1 eV. The transitions between bands are smeared by 0.1 eV, and their lifetimes, which would smooth peaks and dips, are left out.", "A reflectance is a flat surface's at normal incidence, and the colour is that of its mirror reflection in daylight. They and ε are means over polarisations. The film is free-standing and has that mean ε, and the sunlight is AM1.5G. The sphere is far smaller than the wavelength, and a value for a range is a mean over photon energy. The dip is the lowest clear local minimum from 390 to 750 nm, and its place is only rough.", "r²SCAN puts the filled d bands of Cu too high, so any transitions from them begin too low, in a true metal by some tenths of an eV. These are the figures of the magnetic order that is given, and can change much with that order. The plasma energy and colour can be far off if the moments are false.", "The lowest plasmon is taken as the first energy at which ε₁ rises through zero with an ε₂ under 2, or under 5 if that zero is sharp. The strongest peak of energy loss can lie far higher. Over 8 eV ε₁ often grazes zero, so the plasmon can be many eV wide, and another zero could have counted. Its energy hasn't been tested against measurement."], "caution": "The crystal's structure or ground state is in some doubt; see the notes after the results.", "values": {"unscreened_plasma_energy_of_free_electrons_eV": 3.86, "lowest_plasmon_eV": 14.97, "interband_onset_eV": null, "reflectance_percent": {"450 nm": 29, "550 nm": 36, "633 nm": 57, "650 nm": 57}, "permittivity_at_633_nm": {"ε1": -5.7, "ε2": 12}, "dip_in_reflectance": {"wavelength_nm": 470, "reflectance_percent": 28}, "interband_ε2": {"0.5 eV": 76, "0.75 eV": 49, "1 eV": 36, "1.25 eV": 38, "1.5 eV": 22, "2 eV": 11, "3 eV": 8.1, "5 eV": 16}, "plasmonic_quality_−ε1/ε2_at_633_nm": 0.46, "colour_CIELAB": {"L*": 70, "a*": 16, "b*": 15, "C*": 22}, "sunlight_absorbed_by_an_opaque_piece_percent": 44, "daylight_through_a_10_nm_film_percent": 49, "absorption_of_a_small_sphere_in_water_um2_per_um3": {"400 to 700 nm": 18, "700 to 1350 nm": 5.4}, "mean_interband_ε2_from_800_to_2500_nm": 42}, "structure": {"cell": {"a": 6.341}, "sites": [["Hf", "4a", 0, 0, 0], ["Ti", "4b", 0.5, 0.5, 0.5], ["Ir", "4c", 0.25, 0.25, 0.25], ["Cu", "4d", 0.75, 0.75, 0.75]], "relaxed_in": "r²SCAN", "starting_structure": "a calculated one from the Alexandria database"}, "ground_state": {"method": "r²SCAN", "program": "dft", "energy_above_hull_meV_per_atom": 94, "magnetic_order": "ferromagnetic", "kind_of_order_is_decided_in_this_method": false}, "notes_on_the_results": {"notes": ["The mean ε₁ first rises through zero at 2.26 eV, but with an ε₂ of 6.4 that is too damped to count as a plasmon. The lowest zero that is sharp, or has little loss, is the plasmon at 14.97 eV.", "Up to 8 eV, the mean ε₂ of the transitions between bands has local peaks of 19 at 3.8 eV and 9.2 at 6.7 eV. It is already over 1 at 0.3 eV, the lowest energy that is looked at, so no onset is given. A clear window, in which it stays under 1 just above the plasmon, is looked for only where the plasmon lies under 5 eV.", "Between 0.5 and 5 eV, a small sphere of it in water absorbs with its most prominent peak at 2.20 eV, where its cross-section for each volume is 32 μm² per μm³ and ε is −1.5 + 6.9i. The sphere's plasmon needs ε₁ near −3.5 and a small ε₂.", "The remaining notes are on the crystal's structure and ground state.", "The magnetic order is undecided, since the lowest states are too close to rank with confidence. DFT often gives a metal weak moments that the real one lacks, so this one's may not be real."]}, "run_times": {"this_property": ["r²SCAN single point with independent-particle optics (4 atoms, 15×15×15 k-mesh, 73 bands, k·p interpolation between the k-points, spin-polarised): 1.7 min on 4 vCPUs (AMD EPYC)."]}}